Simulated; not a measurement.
{"material": "amorphous Dy₀.₈Zr₀.₂O₁.₆ on 4H-SiC", "family": "amorphous insulators on GaN and silicon carbide", "design": {"channel": "4H-SiC", "host": "Dy", "guest": "Zr", "share": 0.2, "nitrogen": 0}, "what": "one periodic stack of partly crystallised Dy₀.₈Zr₀.₂O₁.₆ and 4H-SiC(0001), with two interfaces", "formula": "Dy28Zr7C120H24O68Si120", "method": "Quenched from the melt with the learned potential PET-MAD, and partly relaxed in r²SCAN (our DFT code) with the channel's inner planes held. The barriers use this stack's line-up, HSE06 edges for the channel, and dielectric-dependent PBE0 edges for the vibrating glass. The channel is two mirrored halves, whose backs are capped with hydrogen and face each other across a gap.", "check_against_measurements": {"summary": "Barriers for holes were compared with 18 photoemission values from three groups, mostly of simple oxides on GaN. A change of insulator within one group's values was 0.63 eV off, against 1.03 eV for predicting no change, but among the metal oxides alone it was hardly better than predicting no change. Barriers for electrons failed the same check (1.6 eV off, no better than no change), and oxynitrides, the interface's own dipole and the other properties are unchecked.", "properties": {"barrier for holes": {"bar": "missed, with an error in a change of 0.63 eV, where 0.5 was allowed and predicting no change gives 1.03", "least_change_taken_as_resolved": "0.65 eV"}}, "failed": {"barrier for electrons": "an error in a change of 1.63 eV, against a bar of 0.50 and 1.60 for predicting no change"}}, "known_limit": "Against 12 measured cases on GaN and SiC, ten of this method's conduction edges were within about 0.8 eV, as often high as low. MgO's was about 3 eV too low, and that of an oxide of Al and Ti 1.5 eV too high. So a change in the barrier for electrons between insulators was no better than predicting none. Where our DFT code holds a lanthanide's 4f shell in the core, it uses pslibrary's PAW files with an added f projector. That projector was set by agreement with VASP, so a repeat in VASP isn't wholly independent.", "caveats": ["The learned potential treated Dy as Y. DFT has Dy with its 4f shell in the core, so the edges leave out any 4f levels.", "By our own rule, a cell is partly crystallised if its cations' strongest Bragg peak is over half a perfect crystal's. Glassy ones have 0.15 to 0.4 of it, and some lie between.", "The hybrid's gaps of these glasses can miss those of real films by about 2 eV either way. Silica's is 9.9 eV against a measured 8.9 (Afanas'ev and Stesmans, 2000), and MgO's barriers on GaN are 2.3 eV for holes and 0.1 for electrons, against a measured 1.2 and 2.8 (Supardan and colleagues, 2019)."], "caution": "Some of these results are doubtful; see the notes after them.", "quench_ps": 13.8, "partly_crystallised": true, "strongest_bragg_peak_of_the_cations": 0.558, "barriers_ev": {"electrons": 0.868, "holes": 1.859}, "r2scan_gap_at_one_k_point_ev": 1.586, "largest_force_left_ev_angstrom": 0.047, "structure_from_learned_potential": {"lattice_angstrom": [[9.228, 5.328, 0.0], [-9.228, 5.328, 0.0], [0.0, 0.0, 44.768]], "sites_fractional": [["Si", 0.0021, 0.5018, 0.6125], ["Si", 0.1695, 0.8329, 0.6131], ["Si", 0.9994, 0.003, 0.6126], ["Si", 0.1609, 0.3349, 0.6108], ["Si", 0.3369, 0.6713, 0.6113], ["Si", 0.3268, 0.172, 0.6132], ["Si", 0.4934, 0.5004, 0.6121], ["Si", 0.6683, 0.8346, 0.6128], ["Si", 0.4989, 0.0065, 0.6128], ["Si", 0.6638, 0.3358, 0.6125], ["Si", 0.8335, 0.6673, 0.6124], ["Si", 0.8304, 0.1701, 0.6134], ["C", 0.1679, 0.668, 0.5981], ["C", 0.3312, 0.0043, 0.5994], ["C", 0.1634, 0.1688, 0.5978], ["C", 0.3303, 0.5018, 0.5975], ["C", 0.5028, 0.8394, 0.5987], ["C", 0.4968, 0.3348, 0.5987], ["C", 0.6653, 0.6662, 0.5988], ["C", 0.8326, 0.0027, 0.5989], ["C", 0.665, 0.1702, 0.5985], ["C", 0.8333, 0.5008, 0.599], ["C", 0.0013, 0.8348, 0.5992], ["C", 0.9956, 0.3345, 0.5978], ["Si", 0.1667, 0.6668, 0.5559], ["Si", 0.3328, 0.0009, 0.5564], ["Si", 0.1661, 0.1667, 0.5558], ["Si", 0.3328, 0.5003, 0.5556], ["Si", 0.5008, 0.8348, 0.5561], ["Si", 0.4993, 0.3333, 0.5562], ["Si", 0.6665, 0.6665, 0.5562], ["Si", 0.8332, 0.0006, 0.5564], ["Si", 0.6664, 0.1672, 0.5562], ["Si", 0.8333, 0.4999, 0.5562], ["Si", 0.0003, 0.8336, 0.5564], ["Si", 0.9989, 0.3334, 0.5558], ["C", 0.1667, 0.5, 0.542], ["C", 0.3333, 0.8333, 0.542], ["C", 0.1667, 1.0, 0.542], ["C", 0.3333, 0.3333, 0.542], ["C", 0.5, 0.6667, 0.542], ["C", 0.5, 0.1667, 0.542], ["C", 0.6667, 0.5, 0.542], ["C", 0.8333, 0.8333, 0.542], ["C", 0.6667, 1.0, 0.542], ["C", 0.8333, 0.3333, 0.542], ["C", 0.0, 0.6667, 0.542], ["C", 0.0, 0.1667, 0.542], ["Si", 0.1667, 0.5, 0.4997], ["Si", 0.3333, 0.8333, 0.4997], ["Si", 0.1667, 1.0, 0.4997], ["Si", 0.3333, 0.3333, 0.4997], ["Si", 0.5, 0.6667, 0.4997], ["Si", 0.5, 0.1667, 0.4997], ["Si", 0.6667, 0.5, 0.4997], ["Si", 0.8333, 0.8333, 0.4997], ["Si", 0.6667, 1.0, 0.4997], ["Si", 0.8333, 0.3333, 0.4997], ["Si", 0.0, 0.6667, 0.4997], ["Si", 0.0, 0.1667, 0.4997], ["C", 0.1667, 0.6667, 0.4856], ["C", 0.3333, 0.0, 0.4856], ["C", 0.1667, 0.1667, 0.4856], ["C", 0.3333, 0.5, 0.4856], ["C", 0.5, 0.8333, 0.4856], ["C", 0.5, 0.3333, 0.4856], ["C", 0.6667, 0.6667, 0.4856], ["C", 0.8333, 0.0, 0.4856], ["C", 0.6667, 0.1667, 0.4856], ["C", 0.8333, 0.5, 0.4856], ["C", 0.0, 0.8333, 0.4856], ["C", 0.0, 0.3333, 0.4856], ["Si", 0.1667, 0.6667, 0.4434], ["Si", 0.3333, 0.0, 0.4434], ["Si", 0.1667, 0.1667, 0.4434], ["Si", 0.3333, 0.5, 0.4434], ["Si", 0.5, 0.8333, 0.4434], ["Si", 0.5, 0.3333, 0.4434], ["Si", 0.6667, 0.6667, 0.4434], ["Si", 0.8333, 0.0, 0.4434], ["Si", 0.6667, 0.1667, 0.4434], ["Si", 0.8333, 0.5, 0.4434], ["Si", 0.0, 0.8333, 0.4434], ["Si", 0.0, 0.3333, 0.4434], ["C", 1.0, 0.5, 0.4295], ["C", 0.1667, 0.8333, 0.4295], ["C", 0.0, 0.0, 0.4295], ["C", 0.1667, 0.3333, 0.4295], ["C", 0.3333, 0.6667, 0.4295], ["C", 0.3333, 0.1667, 0.4295], ["C", 0.5, 0.5, 0.4295], ["C", 0.6667, 0.8333, 0.4295], ["C", 0.5, 1.0, 0.4295], ["C", 0.6667, 0.3333, 0.4295], ["C", 0.8333, 0.6667, 0.4295], ["C", 0.8333, 0.1667, 0.4295], ["Si", 1.0, 0.5, 0.3872], ["Si", 0.1667, 0.8333, 0.3872], ["Si", 0.0, 0.0, 0.3872], ["Si", 0.1667, 0.3333, 0.3872], ["Si", 0.3333, 0.6667, 0.3872], ["Si", 0.3333, 0.1667, 0.3872], ["Si", 0.5, 0.5, 0.3872], ["Si", 0.6667, 0.8333, 0.3872], ["Si", 0.5, 1.0, 0.3872], ["Si", 0.6667, 0.3333, 0.3872], ["Si", 0.8333, 0.6667, 0.3872], ["Si", 0.8333, 0.1667, 0.3872], ["C", 0.1667, 0.6667, 0.3731], ["C", 0.3333, 0.0, 0.3731], ["C", 0.1667, 0.1667, 0.3731], ["C", 0.3333, 0.5, 0.3731], ["C", 0.5, 0.8333, 0.3731], ["C", 0.5, 0.3333, 0.3731], ["C", 0.6667, 0.6667, 0.3731], ["C", 0.8333, 0.0, 0.3731], ["C", 0.6667, 0.1667, 0.3731], ["C", 0.8333, 0.5, 0.3731], ["C", 0.0, 0.8333, 0.3731], ["C", 0.0, 0.3333, 0.3731], ["H", 0.1667, 0.6667, 0.3492], ["H", 0.3333, 0.0, 0.3492], ["H", 0.1667, 0.1667, 0.3492], ["H", 0.3333, 0.5, 0.3492], ["H", 0.5, 0.8333, 0.3492], ["H", 0.5, 0.3333, 0.3492], ["H", 0.6667, 0.6667, 0.3492], ["H", 0.8333, 0.0, 0.3492], ["H", 0.6667, 0.1667, 0.3492], ["H", 0.8333, 0.5, 0.3492], ["H", 0.0, 0.8333, 0.3492], ["H", 0.0, 0.3333, 0.3492], ["Si", 0.0061, 0.503, 0.998], ["Si", 0.1701, 0.8342, 0.9982], ["Si", 0.0066, 0.0037, 0.0001], ["Si", 0.1683, 0.3355, 0.9998], ["Si", 0.3365, 0.6692, 0.9994], ["Si", 0.3388, 0.169, 0.0006], ["Si", 0.5011, 0.501, 0.9988], ["Si", 0.6702, 0.8348, 0.0023], ["Si", 0.5029, 0.0001, 0.0005], ["Si", 0.6708, 0.3363, 0.9988], ["Si", 0.8434, 0.675, 0.9992], ["Si", 0.8323, 0.1635, 0.9999], ["C", 0.1695, 0.6682, 0.0136], ["C", 0.3354, 0.9997, 0.0139], ["C", 0.1718, 0.1709, 0.0144], ["C", 0.336, 0.5021, 0.0136], ["C", 0.502, 0.834, 0.0148], ["C", 0.5048, 0.337, 0.0141], ["C", 0.6701, 0.6664, 0.0135], ["C", 0.8375, 0.001, 0.0147], ["C", 0.6681, 0.1685, 0.014], ["C", 0.8385, 0.5034, 0.0127], ["C", 0.0067, 0.8373, 0.0143], ["C", 0.0002, 0.3338, 0.0135], ["Si", 0.1667, 0.6668, 0.0557], ["Si", 0.3332, 0.9995, 0.0559], ["Si", 0.1676, 0.1675, 0.0562], ["Si", 0.3337, 0.5002, 0.0558], ["Si", 0.5003, 0.8333, 0.0566], ["Si", 0.501, 0.3342, 0.056], ["Si", 0.6672, 0.6665, 0.056], ["Si", 0.8338, 0.9999, 0.0565], ["Si", 0.6668, 0.1674, 0.056], ["Si", 0.8345, 0.5005, 0.0554], ["Si", 0.0015, 0.8338, 0.056], ["Si", 0.9999, 0.3337, 0.0557], ["C", 0.1667, 0.5, 0.0702], ["C", 0.3333, 0.8333, 0.0702], ["C", 0.1667, 1.0, 0.0702], ["C", 0.3333, 0.3333, 0.0702], ["C", 0.5, 0.6667, 0.0702], ["C", 0.5, 0.1667, 0.0702], ["C", 0.6667, 0.5, 0.0702], ["C", 0.8333, 0.8333, 0.0702], ["C", 0.6667, 1.0, 0.0702], ["C", 0.8333, 0.3333, 0.0702], ["C", 0.0, 0.6667, 0.0702], ["C", 0.0, 0.1667, 0.0702], ["Si", 0.1667, 0.5, 0.1125], ["Si", 0.3333, 0.8333, 0.1125], ["Si", 0.1667, 1.0, 0.1125], ["Si", 0.3333, 0.3333, 0.1125], ["Si", 0.5, 0.6667, 0.1125], ["Si", 0.5, 0.1667, 0.1125], ["Si", 0.6667, 0.5, 0.1125], ["Si", 0.8333, 0.8333, 0.1125], ["Si", 0.6667, 1.0, 0.1125], ["Si", 0.8333, 0.3333, 0.1125], ["Si", 0.0, 0.6667, 0.1125], ["Si", 0.0, 0.1667, 0.1125], ["C", 0.1667, 0.6667, 0.1266], ["C", 0.3333, 0.0, 0.1266], ["C", 0.1667, 0.1667, 0.1266], ["C", 0.3333, 0.5, 0.1266], ["C", 0.5, 0.8333, 0.1266], ["C", 0.5, 0.3333, 0.1266], ["C", 0.6667, 0.6667, 0.1266], ["C", 0.8333, 0.0, 0.1266], ["C", 0.6667, 0.1667, 0.1266], ["C", 0.8333, 0.5, 0.1266], ["C", 0.0, 0.8333, 0.1266], ["C", 0.0, 0.3333, 0.1266], ["Si", 0.1667, 0.6667, 0.1687], ["Si", 0.3333, 0.0, 0.1687], ["Si", 0.1667, 0.1667, 0.1687], ["Si", 0.3333, 0.5, 0.1687], ["Si", 0.5, 0.8333, 0.1687], ["Si", 0.5, 0.3333, 0.1687], ["Si", 0.6667, 0.6667, 0.1687], ["Si", 0.8333, 0.0, 0.1687], ["Si", 0.6667, 0.1667, 0.1687], ["Si", 0.8333, 0.5, 0.1687], ["Si", 0.0, 0.8333, 0.1687], ["Si", 0.0, 0.3333, 0.1687], ["C", 1.0, 0.5, 0.1827], ["C", 0.1667, 0.8333, 0.1827], ["C", 0.0, 0.0, 0.1827], ["C", 0.1667, 0.3333, 0.1827], ["C", 0.3333, 0.6667, 0.1827], ["C", 0.3333, 0.1667, 0.1827], ["C", 0.5, 0.5, 0.1827], ["C", 0.6667, 0.8333, 0.1827], ["C", 0.5, 1.0, 0.1827], ["C", 0.6667, 0.3333, 0.1827], ["C", 0.8333, 0.6667, 0.1827], ["C", 0.8333, 0.1667, 0.1827], ["Si", 1.0, 0.5, 0.225], ["Si", 0.1667, 0.8333, 0.225], ["Si", 0.0, 0.0, 0.225], ["Si", 0.1667, 0.3333, 0.225], ["Si", 0.3333, 0.6667, 0.225], ["Si", 0.3333, 0.1667, 0.225], ["Si", 0.5, 0.5, 0.225], ["Si", 0.6667, 0.8333, 0.225], ["Si", 0.5, 1.0, 0.225], ["Si", 0.6667, 0.3333, 0.225], ["Si", 0.8333, 0.6667, 0.225], ["Si", 0.8333, 0.1667, 0.225], ["C", 0.1667, 0.6667, 0.2391], ["C", 0.3333, 0.0, 0.2391], ["C", 0.1667, 0.1667, 0.2391], ["C", 0.3333, 0.5, 0.2391], ["C", 0.5, 0.8333, 0.2391], ["C", 0.5, 0.3333, 0.2391], ["C", 0.6667, 0.6667, 0.2391], ["C", 0.8333, 0.0, 0.2391], ["C", 0.6667, 0.1667, 0.2391], ["C", 0.8333, 0.5, 0.2391], ["C", 0.0, 0.8333, 0.2391], ["C", 0.0, 0.3333, 0.2391], ["H", 0.1667, 0.6667, 0.263], ["H", 0.3333, 0.0, 0.263], ["H", 0.1667, 0.1667, 0.263], ["H", 0.3333, 0.5, 0.263], ["H", 0.5, 0.8333, 0.263], ["H", 0.5, 0.3333, 0.263], ["H", 0.6667, 0.6667, 0.263], ["H", 0.8333, 0.0, 0.263], ["H", 0.6667, 0.1667, 0.263], ["H", 0.8333, 0.5, 0.263], ["H", 0.0, 0.8333, 0.263], ["H", 0.0, 0.3333, 0.263], ["O", 0.2398, 0.5014, 0.7036], ["Zr", 0.5855, 0.4215, 0.7419], ["Dy", 0.3014, 0.2967, 0.9306], ["O", 0.1024, 0.7661, 0.9007], ["Dy", 0.9102, 0.0954, 0.6845], ["Dy", 0.3442, 0.6038, 0.8699], ["O", 0.8539, 0.6897, 0.9631], ["Dy", 0.0316, 0.8943, 0.8068], ["O", 0.1683, 0.8261, 0.9615], ["O", 0.7697, 0.562, 0.7113], ["O", 0.3878, 0.7628, 0.9081], ["Dy", 0.5421, 0.8791, 0.6802], ["O", 0.2719, 0.069, 0.9088], ["O", 0.3355, 0.4147, 0.8894], ["O", 0.0865, 0.5023, 0.9018], ["O", 0.8269, 0.1761, 0.6498], ["O", 0.8021, 0.8365, 0.8133], ["O", 0.434, 0.2636, 0.7653], ["O", 0.8782, 0.0781, 0.7574], ["O", 0.6583, 0.3364, 0.6498], ["Dy", 0.4814, 0.1823, 0.6781], ["O", 0.5005, 0.5003, 0.9621], ["O", 0.527, 0.34, 0.9118], ["Zr", 0.6942, 0.1337, 0.8668], ["O", 0.4687, 0.3871, 0.7016], ["O", 0.4697, 0.0388, 0.8608], ["O", 0.2402, 0.9162, 0.8219], ["Zr", 0.1937, 0.6852, 0.9312], ["O", 0.0891, 0.1216, 0.8068], ["Dy", 0.4959, 0.1434, 0.9318], ["O", 0.9238, 0.3278, 0.7169], ["O", 0.3434, 0.6832, 0.9634], ["Dy", 0.5682, 0.6713, 0.8065], ["O", 0.5587, 0.642, 0.8571], ["O", 0.6703, 0.3394, 0.9622], ["O", 0.0129, 0.5071, 0.6495], ["O", 0.3391, 0.7987, 0.7057], ["O", 0.5537, 0.7177, 0.7105], ["Dy", 0.6002, 0.8856, 0.9348], ["Zr", 0.9599, 0.6221, 0.7455], ["Zr", 0.2842, 0.3574, 0.6807], ["O", 0.0339, 0.9484, 0.8626], ["O", 0.6297, 0.2603, 0.7145], ["Zr", 0.2653, 0.0072, 0.8645], ["O", 0.8366, 0.6656, 0.6495], ["O", 0.7718, 0.6079, 0.8875], ["O", 0.0158, 0.0107, 0.9647], ["O", 0.6628, 0.1481, 0.799], ["O", 0.8231, 0.148, 0.9641], ["O", 0.8589, 0.8718, 0.7012], ["Dy", 0.8345, 0.4193, 0.6846], ["O", 0.1755, 0.8204, 0.6499], ["O", 0.3188, 0.188, 0.6503], ["Dy", 0.0288, 0.9245, 0.9238], ["O", 0.073, 0.1763, 0.9111], ["O", 0.9042, 0.1948, 0.8544], ["Dy", 0.1397, 0.5238, 0.8051], ["O", 0.5445, 0.8299, 0.7741], ["Dy", 0.5364, 0.4223, 0.8664], ["Dy", 0.6501, 0.6317, 0.6801], ["O", 0.9545, 0.3244, 0.7861], ["Dy", 0.4629, 0.9311, 0.8145], ["Zr", 0.1956, 0.6431, 0.6792], ["Dy", 0.7761, 0.8205, 0.8668], ["Dy", 0.8568, 0.0951, 0.8072], ["O", 0.1305, 0.2041, 0.7063], ["Dy", 0.3235, 0.301, 0.8014], ["O", 0.2219, 0.4156, 0.8352], ["O", 0.4746, 0.4965, 0.6486], ["Dy", 0.7366, 0.1855, 0.7468], ["O", 0.5679, 0.4454, 0.817], ["O", 0.6587, 0.9524, 0.8428], ["O", 0.7287, 0.3417, 0.8601], ["O", 0.033, 0.6547, 0.7016], ["O", 0.2795, 0.4585, 0.7723], ["O", 0.3605, 0.7015, 0.8242], ["O", 0.0023, 0.0036, 0.6492], ["Dy", 0.3744, 0.6655, 0.7428], ["O", 0.1664, 0.3393, 0.9633], ["Dy", 0.7463, 0.3839, 0.8103], ["Dy", 0.0782, 0.3072, 0.7459], ["O", 0.0232, 0.5066, 0.9612], ["Dy", 0.7458, 0.8466, 0.7431], ["Dy", 0.9809, 0.2942, 0.9333], ["O", 0.5072, 0.994, 0.9642], ["Dy", 0.9452, 0.5661, 0.8739], ["O", 0.3514, 0.1721, 0.9647], ["O", 0.1411, 0.6258, 0.76], ["O", 0.497, 0.0192, 0.6498], ["O", 0.7017, 0.0237, 0.711], ["O", 0.6696, 0.8257, 0.6494], ["O", 0.7781, 0.4411, 0.7625], ["Dy", 0.0084, 0.8333, 0.6771], ["O", 0.3249, 0.2059, 0.8491], ["O", 0.6059, 0.6051, 0.7607], ["O", 0.1525, 0.3325, 0.6472], ["O", 0.3482, 0.6829, 0.6481], ["Dy", 0.688, 0.5326, 0.9351], ["O", 0.7734, 0.8611, 0.9137], ["Dy", 0.1222, 0.221, 0.863], ["O", 0.9682, 0.5691, 0.826], ["O", 0.9652, 0.7938, 0.7614], ["O", 0.6742, 0.101, 0.9104]]}, "structure_after_r2scan": {"lattice_angstrom": [[9.228, 5.328, 0.0], [-9.228, 5.328, 0.0], [0.0, 0.0, 44.768]], "sites_fractional": [["Si", 0.001, 0.4993, 0.6119], ["Si", 0.1689, 0.8309, 0.6129], ["Si", 0.9989, 0.9998, 0.6126], ["Si", 0.161, 0.3332, 0.6105], ["Si", 0.3351, 0.6683, 0.611], ["Si", 0.3266, 0.1691, 0.6126], ["Si", 0.4926, 0.4978, 0.6119], ["Si", 0.6676, 0.8322, 0.6128], ["Si", 0.4988, 0.0031, 0.6124], ["Si", 0.6634, 0.3334, 0.6121], ["Si", 0.8332, 0.6654, 0.612], ["Si", 0.8305, 0.1684, 0.6134], ["C", 0.167, 0.666, 0.5978], ["C", 0.3312, 0.0021, 0.5992], ["C", 0.1628, 0.1666, 0.5977], ["C", 0.33, 0.5, 0.5973], ["C", 0.5017, 0.8364, 0.5986], ["C", 0.4967, 0.3329, 0.5985], ["C", 0.6646, 0.6642, 0.5987], ["C", 0.8323, 0.0009, 0.599], ["C", 0.6649, 0.1679, 0.5984], ["C", 0.8325, 0.4988, 0.5987], ["C", 0.0008, 0.8327, 0.5988], ["C", 0.9957, 0.3324, 0.5976], ["Si", 0.1666, 0.6664, 0.5558], ["Si", 0.3328, 0.0005, 0.5564], ["Si", 0.1659, 0.1663, 0.5558], ["Si", 0.3327, 0.5, 0.5556], ["Si", 0.5007, 0.8343, 0.5561], ["Si", 0.4993, 0.333, 0.5561], ["Si", 0.6663, 0.6661, 0.5562], ["Si", 0.8331, 0.0003, 0.5565], ["Si", 0.6665, 0.1668, 0.5562], ["Si", 0.8331, 0.4995, 0.5561], ["Si", 0.0003, 0.8333, 0.5563], ["Si", 0.9988, 0.3329, 0.5558], ["C", 0.1667, 0.5, 0.542], ["C", 0.3333, 0.8333, 0.542], ["C", 0.1667, 1.0, 0.542], ["C", 0.3333, 0.3333, 0.542], ["C", 0.5, 0.6667, 0.542], ["C", 0.5, 0.1667, 0.542], ["C", 0.6667, 0.5, 0.542], ["C", 0.8333, 0.8333, 0.542], ["C", 0.6667, 1.0, 0.542], ["C", 0.8333, 0.3333, 0.542], ["C", 0.0, 0.6667, 0.542], ["C", 0.0, 0.1667, 0.542], ["Si", 0.1667, 0.5, 0.4997], ["Si", 0.3333, 0.8333, 0.4997], ["Si", 0.1667, 1.0, 0.4997], ["Si", 0.3333, 0.3333, 0.4997], ["Si", 0.5, 0.6667, 0.4997], ["Si", 0.5, 0.1667, 0.4997], ["Si", 0.6667, 0.5, 0.4997], ["Si", 0.8333, 0.8333, 0.4997], ["Si", 0.6667, 1.0, 0.4997], ["Si", 0.8333, 0.3333, 0.4997], ["Si", 0.0, 0.6667, 0.4997], ["Si", 0.0, 0.1667, 0.4997], ["C", 0.1667, 0.6667, 0.4856], ["C", 0.3333, 0.0, 0.4856], ["C", 0.1667, 0.1667, 0.4856], ["C", 0.3333, 0.5, 0.4856], ["C", 0.5, 0.8333, 0.4856], ["C", 0.5, 0.3333, 0.4856], ["C", 0.6667, 0.6667, 0.4856], ["C", 0.8333, 0.0, 0.4856], ["C", 0.6667, 0.1667, 0.4856], ["C", 0.8333, 0.5, 0.4856], ["C", 0.0, 0.8333, 0.4856], ["C", 0.0, 0.3333, 0.4856], ["Si", 0.1667, 0.6667, 0.4434], ["Si", 0.3333, 0.0, 0.4434], ["Si", 0.1667, 0.1667, 0.4434], ["Si", 0.3333, 0.5, 0.4434], ["Si", 0.5, 0.8333, 0.4434], ["Si", 0.5, 0.3333, 0.4434], ["Si", 0.6667, 0.6667, 0.4434], ["Si", 0.8333, 0.0, 0.4434], ["Si", 0.6667, 0.1667, 0.4434], ["Si", 0.8333, 0.5, 0.4434], ["Si", 0.0, 0.8333, 0.4434], ["Si", 0.0, 0.3333, 0.4434], ["C", 1.0, 0.5, 0.4295], ["C", 0.1667, 0.8333, 0.4295], ["C", 0.0, 0.0, 0.4295], ["C", 0.1667, 0.3333, 0.4295], ["C", 0.3333, 0.6667, 0.4295], ["C", 0.3333, 0.1667, 0.4295], ["C", 0.5, 0.5, 0.4295], ["C", 0.6667, 0.8333, 0.4295], ["C", 0.5, 1.0, 0.4295], ["C", 0.6667, 0.3333, 0.4295], ["C", 0.8333, 0.6667, 0.4295], ["C", 0.8333, 0.1667, 0.4295], ["Si", 1.0, 0.5, 0.3872], ["Si", 0.1667, 0.8333, 0.3872], ["Si", 0.0, 0.0, 0.3872], ["Si", 0.1667, 0.3333, 0.3872], ["Si", 0.3333, 0.6667, 0.3872], ["Si", 0.3333, 0.1667, 0.3872], ["Si", 0.5, 0.5, 0.3872], ["Si", 0.6667, 0.8333, 0.3872], ["Si", 0.5, 1.0, 0.3872], ["Si", 0.6667, 0.3333, 0.3872], ["Si", 0.8333, 0.6667, 0.3872], ["Si", 0.8333, 0.1667, 0.3872], ["C", 0.1667, 0.6667, 0.3731], ["C", 0.3333, 0.0, 0.3731], ["C", 0.1667, 0.1667, 0.3731], ["C", 0.3333, 0.5, 0.3731], ["C", 0.5, 0.8333, 0.3731], ["C", 0.5, 0.3333, 0.3731], ["C", 0.6667, 0.6667, 0.3731], ["C", 0.8333, 0.0, 0.3731], ["C", 0.6667, 0.1667, 0.3731], ["C", 0.8333, 0.5, 0.3731], ["C", 0.0, 0.8333, 0.3731], ["C", 0.0, 0.3333, 0.3731], ["H", 0.1667, 0.6667, 0.3492], ["H", 0.3333, 0.0, 0.3492], ["H", 0.1667, 0.1667, 0.3492], ["H", 0.3333, 0.5, 0.3492], ["H", 0.5, 0.8333, 0.3492], ["H", 0.5, 0.3333, 0.3492], ["H", 0.6667, 0.6667, 0.3492], ["H", 0.8333, 0.0, 0.3492], ["H", 0.6667, 0.1667, 0.3492], ["H", 0.8333, 0.5, 0.3492], ["H", 0.0, 0.8333, 0.3492], ["H", 0.0, 0.3333, 0.3492], ["Si", 0.0027, 0.4977, 0.9988], ["Si", 0.1681, 0.8313, 0.9988], ["Si", 0.0026, 0.9992, 0.9996], ["Si", 0.1667, 0.3328, 0.0001], ["Si", 0.3329, 0.6655, 0.9989], ["Si", 0.3345, 0.165, 0.9993], ["Si", 0.4979, 0.4987, 0.9987], ["Si", 0.6701, 0.8331, 0.0086], ["Si", 0.5019, 0.001, 0.0], ["Si", 0.6691, 0.3356, 0.9986], ["Si", 0.8423, 0.6699, 0.9991], ["Si", 0.8292, 0.1642, 1.0], ["C", 0.168, 0.6657, 0.0135], ["C", 0.334, 0.9982, 0.0135], ["C", 0.1687, 0.167, 0.0138], ["C", 0.3341, 0.5008, 0.0135], ["C", 0.5011, 0.8322, 0.0138], ["C", 0.5008, 0.3342, 0.0132], ["C", 0.6688, 0.6644, 0.0132], ["C", 0.8357, 0.0005, 0.0146], ["C", 0.6659, 0.1674, 0.0141], ["C", 0.8369, 0.5007, 0.0131], ["C", 0.0042, 0.8344, 0.0142], ["C", 0.999, 0.3307, 0.0138], ["Si", 0.1662, 0.666, 0.0557], ["Si", 0.3331, 0.0, 0.0557], ["Si", 0.1675, 0.1667, 0.0558], ["Si", 0.3328, 0.4996, 0.0558], ["Si", 0.4994, 0.8331, 0.057], ["Si", 0.4996, 0.3331, 0.0555], ["Si", 0.667, 0.6653, 0.0567], ["Si", 0.8345, 0.0008, 0.0572], ["Si", 0.6664, 0.1676, 0.0559], ["Si", 0.8346, 0.5, 0.0555], ["Si", 0.0016, 0.8334, 0.0559], ["Si", 0.9995, 0.3332, 0.0559], ["C", 0.1667, 0.5, 0.0702], ["C", 0.3333, 0.8333, 0.0702], ["C", 0.1667, 1.0, 0.0702], ["C", 0.3333, 0.3333, 0.0702], ["C", 0.5, 0.6667, 0.0702], ["C", 0.5, 0.1667, 0.0702], ["C", 0.6667, 0.5, 0.0702], ["C", 0.8333, 0.8333, 0.0702], ["C", 0.6667, 1.0, 0.0702], ["C", 0.8333, 0.3333, 0.0702], ["C", 0.0, 0.6667, 0.0702], ["C", 0.0, 0.1667, 0.0702], ["Si", 0.1667, 0.5, 0.1125], ["Si", 0.3333, 0.8333, 0.1125], ["Si", 0.1667, 1.0, 0.1125], ["Si", 0.3333, 0.3333, 0.1125], ["Si", 0.5, 0.6667, 0.1125], ["Si", 0.5, 0.1667, 0.1125], ["Si", 0.6667, 0.5, 0.1125], ["Si", 0.8333, 0.8333, 0.1125], ["Si", 0.6667, 1.0, 0.1125], ["Si", 0.8333, 0.3333, 0.1125], ["Si", 0.0, 0.6667, 0.1125], ["Si", 0.0, 0.1667, 0.1125], ["C", 0.1667, 0.6667, 0.1266], ["C", 0.3333, 0.0, 0.1266], ["C", 0.1667, 0.1667, 0.1266], ["C", 0.3333, 0.5, 0.1266], ["C", 0.5, 0.8333, 0.1266], ["C", 0.5, 0.3333, 0.1266], ["C", 0.6667, 0.6667, 0.1266], ["C", 0.8333, 0.0, 0.1266], ["C", 0.6667, 0.1667, 0.1266], ["C", 0.8333, 0.5, 0.1266], ["C", 0.0, 0.8333, 0.1266], ["C", 0.0, 0.3333, 0.1266], ["Si", 0.1667, 0.6667, 0.1687], ["Si", 0.3333, 0.0, 0.1687], ["Si", 0.1667, 0.1667, 0.1687], ["Si", 0.3333, 0.5, 0.1687], ["Si", 0.5, 0.8333, 0.1687], ["Si", 0.5, 0.3333, 0.1687], ["Si", 0.6667, 0.6667, 0.1687], ["Si", 0.8333, 0.0, 0.1687], ["Si", 0.6667, 0.1667, 0.1687], ["Si", 0.8333, 0.5, 0.1687], ["Si", 0.0, 0.8333, 0.1687], ["Si", 0.0, 0.3333, 0.1687], ["C", 1.0, 0.5, 0.1827], ["C", 0.1667, 0.8333, 0.1827], ["C", 0.0, 0.0, 0.1827], ["C", 0.1667, 0.3333, 0.1827], ["C", 0.3333, 0.6667, 0.1827], ["C", 0.3333, 0.1667, 0.1827], ["C", 0.5, 0.5, 0.1827], ["C", 0.6667, 0.8333, 0.1827], ["C", 0.5, 1.0, 0.1827], ["C", 0.6667, 0.3333, 0.1827], ["C", 0.8333, 0.6667, 0.1827], ["C", 0.8333, 0.1667, 0.1827], ["Si", 1.0, 0.5, 0.225], ["Si", 0.1667, 0.8333, 0.225], ["Si", 0.0, 0.0, 0.225], ["Si", 0.1667, 0.3333, 0.225], ["Si", 0.3333, 0.6667, 0.225], ["Si", 0.3333, 0.1667, 0.225], ["Si", 0.5, 0.5, 0.225], ["Si", 0.6667, 0.8333, 0.225], ["Si", 0.5, 1.0, 0.225], ["Si", 0.6667, 0.3333, 0.225], ["Si", 0.8333, 0.6667, 0.225], ["Si", 0.8333, 0.1667, 0.225], ["C", 0.1667, 0.6667, 0.2391], ["C", 0.3333, 0.0, 0.2391], ["C", 0.1667, 0.1667, 0.2391], ["C", 0.3333, 0.5, 0.2391], ["C", 0.5, 0.8333, 0.2391], ["C", 0.5, 0.3333, 0.2391], ["C", 0.6667, 0.6667, 0.2391], ["C", 0.8333, 0.0, 0.2391], ["C", 0.6667, 0.1667, 0.2391], ["C", 0.8333, 0.5, 0.2391], ["C", 0.0, 0.8333, 0.2391], ["C", 0.0, 0.3333, 0.2391], ["H", 0.1667, 0.6667, 0.263], ["H", 0.3333, 0.0, 0.263], ["H", 0.1667, 0.1667, 0.263], ["H", 0.3333, 0.5, 0.263], ["H", 0.5, 0.8333, 0.263], ["H", 0.5, 0.3333, 0.263], ["H", 0.6667, 0.6667, 0.263], ["H", 0.8333, 0.0, 0.263], ["H", 0.6667, 0.1667, 0.263], ["H", 0.8333, 0.5, 0.263], ["H", 0.0, 0.8333, 0.263], ["H", 0.0, 0.3333, 0.263], ["O", 0.2347, 0.4819, 0.7033], ["Zr", 0.583, 0.4037, 0.7409], ["Dy", 0.3201, 0.3179, 0.9316], ["O", 0.0598, 0.7291, 0.9057], ["Dy", 0.9012, 0.0793, 0.6837], ["Dy", 0.3376, 0.5887, 0.8659], ["O", 0.8497, 0.6795, 0.9633], ["Dy", 0.0293, 0.8816, 0.805], ["O", 0.1655, 0.8223, 0.9618], ["O", 0.7661, 0.543, 0.7107], ["O", 0.3456, 0.732, 0.9043], ["Dy", 0.5321, 0.8631, 0.6799], ["O", 0.3033, 0.0475, 0.9058], ["O", 0.3318, 0.4049, 0.8874], ["O", 0.0594, 0.4702, 0.9029], ["O", 0.8277, 0.1758, 0.6499], ["O", 0.8025, 0.8222, 0.8146], ["O", 0.4312, 0.246, 0.7645], ["O", 0.8738, 0.0564, 0.7566], ["O", 0.6567, 0.3319, 0.6495], ["Dy", 0.4816, 0.1736, 0.6772], ["O", 0.4974, 0.5058, 0.962], ["O", 0.5348, 0.3561, 0.9127], ["Zr", 0.6828, 0.1074, 0.8649], ["O", 0.467, 0.3715, 0.7009], ["O", 0.4718, 0.032, 0.8534], ["O", 0.2331, 0.8947, 0.8201], ["Zr", 0.1615, 0.6539, 0.9314], ["O", 0.0885, 0.1072, 0.8032], ["Dy", 0.5197, 0.1605, 0.9324], ["O", 0.9206, 0.2981, 0.715], ["O", 0.3405, 0.6816, 0.9624], ["Dy", 0.5712, 0.6616, 0.8052], ["O", 0.552, 0.6288, 0.8547], ["O", 0.6677, 0.3379, 0.9625], ["O", 0.0098, 0.5012, 0.6488], ["O", 0.3301, 0.7785, 0.7058], ["O", 0.544, 0.699, 0.7092], ["Dy", 0.5364, 0.844, 0.9319], ["Zr", 0.9524, 0.6066, 0.7444], ["Zr", 0.281, 0.3391, 0.6796], ["O", 0.0443, 0.9454, 0.8619], ["O", 0.6299, 0.2449, 0.7138], ["Zr", 0.2707, 0.0021, 0.8607], ["O", 0.837, 0.6629, 0.649], ["O", 0.7648, 0.6008, 0.8817], ["O", 0.9982, 0.9986, 0.9641], ["O", 0.6633, 0.1311, 0.7975], ["O", 0.8193, 0.1491, 0.9643], ["O", 0.8467, 0.8516, 0.6995], ["Dy", 0.8336, 0.3988, 0.6837], ["O", 0.1746, 0.8184, 0.6495], ["O", 0.3188, 0.1831, 0.6497], ["Dy", 0.0905, 0.9367, 0.9286], ["O", 0.0927, 0.1641, 0.9124], ["O", 0.8946, 0.1573, 0.8555], ["Dy", 0.1292, 0.5036, 0.8031], ["O", 0.5444, 0.8162, 0.7721], ["Dy", 0.5332, 0.4137, 0.8653], ["Dy", 0.6497, 0.6191, 0.6796], ["O", 0.9494, 0.3014, 0.7844], ["Dy", 0.4579, 0.9122, 0.8108], ["Zr", 0.1901, 0.6219, 0.6792], ["Dy", 0.7698, 0.8064, 0.8671], ["Dy", 0.853, 0.0758, 0.8063], ["O", 0.1263, 0.1811, 0.7045], ["Dy", 0.3206, 0.2898, 0.8], ["O", 0.2081, 0.3971, 0.8346], ["O", 0.4729, 0.4904, 0.6483], ["Dy", 0.735, 0.1676, 0.7462], ["O", 0.5668, 0.4324, 0.8157], ["O", 0.6458, 0.9273, 0.8403], ["O", 0.7211, 0.3196, 0.8604], ["O", 0.0268, 0.6362, 0.7006], ["O", 0.2705, 0.4368, 0.7709], ["O", 0.3569, 0.6809, 0.8201], ["O", 0.0007, 0.9953, 0.6491], ["Dy", 0.3668, 0.6441, 0.7422], ["O", 0.1693, 0.3384, 0.9635], ["Dy", 0.7369, 0.3631, 0.8096], ["Dy", 0.0734, 0.2773, 0.7452], ["O", 0.0183, 0.4937, 0.9621], ["Dy", 0.7363, 0.8295, 0.7413], ["Dy", 0.9851, 0.273, 0.9338], ["O", 0.5028, 0.9906, 0.9638], ["Dy", 0.9247, 0.5341, 0.8736], ["O", 0.336, 0.1592, 0.9625], ["O", 0.1328, 0.6086, 0.7588], ["O", 0.4981, 0.0122, 0.6494], ["O", 0.6946, 0.0026, 0.711], ["O", 0.669, 0.8231, 0.6494], ["O", 0.7755, 0.4237, 0.7621], ["Dy", 0.0078, 0.8231, 0.677], ["O", 0.3252, 0.1997, 0.8473], ["O", 0.6003, 0.587, 0.7594], ["O", 0.1541, 0.333, 0.6469], ["O", 0.3439, 0.6764, 0.6478], ["Dy", 0.6873, 0.5771, 0.9308], ["O", 0.684, 0.7766, 0.9145], ["Dy", 0.1209, 0.205, 0.8636], ["O", 0.9579, 0.5393, 0.8261], ["O", 0.9572, 0.7779, 0.7603], ["O", 0.6426, 0.0622, 0.9079]]}, "definitions": "The barrier for holes is the channel's valence edge less the insulator's, and that for electrons is the insulator's conduction edge less the channel's. By our own rule, the glass's valence edge passes over one filled level for every 20 anions, which in oxides usually puts it 0.2 to 0.7 eV under the highest, and with nitrogen can put it further. Its conduction edge passes over up to as many empty levels that are spread over fewer than ten atoms.", "notes_on_the_results": {"caveats": ["Half or more of this design's stacks partly crystallised, so its mean barriers aren't those of a wholly amorphous insulator."]}, "run_times": ["r²SCAN and HSE06 on the channel's crystal in our DFT code (8 atoms): 8 s on 16 vCPUs (Intel Xeon).", "melt, quench and vibrations of the glass with PET-MAD, 6 runs (104 atoms): 1,072 to 2,290 s each on 4 vCPUs (AMD EPYC, Intel Xeon).", "r²SCAN relaxation of the glass in our DFT code, 6 runs (104 atoms): 164 to 837 s each on 16 vCPUs (Intel Xeon).", "levels of the glass in our DFT code, once with HSE06 and twice with dielectric-dependent PBE0, 6 runs (104 atoms): 377 to 529 s each on 16 vCPUs (Intel Xeon).", "melt and quench of the insulator on the channel with PET-MAD, 10 runs (271 atoms): 1,021 to 1,527 s each on 16 vCPUs (AMD EPYC, Intel Xeon).", "r²SCAN relaxation of the stack in our DFT code, 10 runs (367 atoms): 317 to 722 s each on 16 vCPUs (Intel Xeon)."]}